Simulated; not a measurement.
{"material": "Cu(001) on B-ended ScB₂(11−21) (aluminium diboride structure)", "family": "metal films on borides", "design": {"metal": "Cu(001)", "substrate": "ScB2(11-21):B"}, "interface": "Cu(001) on B-ended ScB₂(11−21) (aluminium diboride structure)", "metal_structure": "fcc", "model": "A clean film on a clean face, at 0 K. It is strained to a common cell with at least six of its atoms to a layer, and never to a smaller one or a multiple of that, even where the two lattices match, so it usually meets the face at many different sites. The work of adhesion is the work to part them, or twice the metal's surface energy if that is less. The contact angle follows from it by the Young–Dupré equation.", "method": "r²SCAN+rVV10 with PAW at 450 eV, in the DFT code. The learned potential PET-MAD searched for the face's reconstruction and the film's placing, and DFT relaxed the lowest that it found, with the ceramic's lower half held and the film's outer layers rigid. There is no dipole correction. Each material's crystal and surface energy, and an insulator's band edges, were calculated once beforehand, and aren't among this design's timed runs.", "check_against_measurements": {"summary": "The work of adhesion was compared with published wetting, mostly read at second hand (Samsonov 1973, Passerone 2006 and 2007, and others). Nearly all is of liquid drops, whose works were divided by 0.78, the median ratio of the liquids' measured tensions to the calculated surface energies. On 18 pairs, changes were 1.21 J/m² off, against 1.36 for predicting none. All 18 were calculated to wet fully, though 13 were measured at over 90°, perhaps on oxidised faces. Each value is then twice the metal's surface energy, whatever the substrate. With one disputed pair, Cu on TiB₂, the method is no better than predicting no change. The height is unchecked. Those pairs are all on TiB₂, ZrB₂ and HfB₂, so the other borides are unchecked, as are films of Sb, Bi and compounds.", "properties": {"work of adhesion": {"bar": "missed, with an error in a change of 1.21 J/m² where at most 0.45 was allowed, and 55% of signs right where 80% were needed", "least_change_taken_as_resolved": "1.3 J/m²"}}}, "warnings": ["This face's ending names its highest atoms, or an ionic crystal's highest cation, which needn't make up its whole outer plane."], "caution": "Some of these results are doubtful; see the notes after them.", "work_of_adhesion_J_per_m2": 3.53, "work_to_part_J_per_m2": 3.53, "work_to_part_before_sides_relax_J_per_m2": 5.27, "work_to_part_by_PET_MAD_J_per_m2": 3.18, "given_back_as_sides_relax_J_per_m2": {"film": 1.15, "ceramic": 0.6}, "contact_angle_degrees": 42, "metal_surface_energy_J_per_m2": 2.02, "ceramic_surface_energy_mean_of_both_faces_J_per_m2": 3.21, "first_layer_above_highest_ceramic_atom_angstrom": 1.31, "first_layer_to_nearest_ceramic_atom": {"Cu–B": {"least_angstrom": 2.01, "mean_angstrom": 2.15, "film_atoms": 10, "film_atoms_near_the_least": 10, "near_means_within_angstrom": 0.35}, "Cu–Sc": {"least_angstrom": 2.64, "mean_angstrom": 2.78, "film_atoms": 10, "film_atoms_near_the_least": 9, "near_means_within_angstrom": 0.35}}, "in_the_top_angstrom_of_a_cell_of_the_bare_face": "2 B and 1 Sc", "area_angstrom2": 62.8, "film_principal_strains": [0.0586, -0.0637], "angle_as_laid_between_film_shortest_in_plane_bond_and_face_shortest_repeat_degrees": 0.0, "k_mesh": [5, 2, 1], "crystals": ["ScB₂ is indexed in P6/mmm, with a = 3.139 Å, c = 3.518 Å, as DFT relaxed it. It started from the Crystallography Open Database's entry 1510831, which PET-MAD relaxed first."], "structure_relaxed_by_PET_MAD": {"cell_angstrom": [[4.715, 0.0, 0.0], [-0.023, 13.328, 0.0], [0.0, 0.0, 25.905]], "elements": ["B", "B", "B", "B", "B", "B", "Sc", "Sc", "Sc", "B", "B", "B", "B", "B", "B", "Sc", "Sc", "Sc", "B", "B", "B", "B", "B", "B", "Sc", "Sc", "Sc", "B", "B", "B", "B", "B", "B", "Sc", "Sc", "Sc", "B", "B", "B", "B", "B", "B", "Sc", "Sc", "Sc", "B", "B", "B", "B", "B", "B", "Sc", "Sc", "Sc", "Cu", "Cu", "Cu", "Cu", "Cu", "Cu", "Cu", "Cu", "Cu", "Cu", "Cu", "Cu", "Cu", "Cu", "Cu", "Cu", "Cu", "Cu", "Cu", "Cu", "Cu", "Cu", "Cu", "Cu", "Cu", "Cu", "Cu", "Cu", "Cu", "Cu", "Cu", "Cu", "Cu", "Cu", "Cu", "Cu", "Cu", "Cu", "Cu", "Cu"], "positions_angstrom": [[3.458, 13.232, 13.273], [1.906, 4.194, 13.297], [0.265, 8.708, 13.314], [1.291, 10.156, 13.351], [4.446, 1.258, 13.219], [2.875, 5.605, 13.279], [1.036, 12.624, 12.679], [4.23, 3.688, 12.604], [2.6, 8.113, 12.706], [2.294, 10.579, 11.932], [0.784, 1.689, 11.882], [3.916, 6.098, 11.939], [3.35, 12.068, 11.925], [1.826, 3.135, 11.876], [0.234, 7.584, 11.963], [4.674, 10.012, 11.25], [3.148, 1.117, 11.169], [1.57, 5.541, 11.204], [4.437, 12.404, 10.5], [2.889, 3.514, 10.476], [1.298, 7.958, 10.518], [2.336, 9.436, 10.523], [0.79, 0.549, 10.486], [3.932, 4.991, 10.486], [2.07, 11.848, 9.786], [0.523, 2.965, 9.753], [3.654, 7.408, 9.793], [3.379, 9.817, 9.064], [1.823, 0.932, 9.064], [0.244, 5.374, 9.064], [4.425, 11.298, 9.064], [2.868, 2.412, 9.064], [1.289, 6.855, 9.064], [1.04, 9.25, 8.363], [4.199, 0.364, 8.363], [2.619, 4.807, 8.363], [0.762, 11.668, 7.606], [3.921, 2.782, 7.606], [2.341, 7.225, 7.606], [1.804, 13.145, 7.607], [0.248, 4.26, 7.607], [3.383, 8.702, 7.607], [3.119, 11.11, 6.86], [1.563, 2.225, 6.86], [4.698, 6.668, 6.86], [4.503, 9.096, 6.289], [2.946, 0.211, 6.289], [1.367, 4.654, 6.289], [0.766, 10.481, 6.289], [3.925, 1.596, 6.289], [2.345, 6.038, 6.289], [0.547, 12.925, 5.5], [3.706, 4.04, 5.5], [2.126, 8.483, 5.5], [5.547, 16.836, 15.023], [5.219, 14.13, 15.046], [5.672, 11.448, 15.041], [6.008, 8.868, 15.084], [5.394, 19.454, 13.752], [7.888, 17.18, 15.03], [7.044, 15.122, 13.681], [8.121, 11.053, 13.827], [8.374, 8.886, 15.047], [7.87, 19.744, 15.089], [6.793, 18.307, 16.871], [6.796, 15.502, 16.687], [6.808, 12.977, 16.704], [7.022, 10.344, 16.773], [6.961, 7.642, 16.907], [4.46, 18.286, 16.781], [4.416, 15.623, 16.827], [4.438, 12.768, 16.833], [4.63, 10.209, 16.87], [4.626, 7.51, 16.801], [5.688, 16.919, 18.625], [5.693, 14.253, 18.625], [5.697, 11.588, 18.625], [5.702, 8.922, 18.625], [5.683, 19.584, 18.625], [8.046, 16.919, 18.625], [8.05, 14.253, 18.625], [8.055, 11.588, 18.625], [8.059, 8.922, 18.625], [8.041, 19.584, 18.625], [6.864, 18.252, 20.405], [6.869, 15.586, 20.405], [6.874, 12.921, 20.405], [6.878, 10.255, 20.405], [6.883, 7.59, 20.405], [4.507, 18.252, 20.405], [4.512, 15.586, 20.405], [4.516, 12.921, 20.405], [4.521, 10.255, 20.405], [4.526, 7.59, 20.405]]}, "structure_relaxed_by_DFT": {"cell_angstrom": [[4.715, 0.0, 0.0], [-0.023, 13.328, 0.0], [0.0, 0.0, 25.905]], "elements": ["B", "B", "B", "B", "B", "B", "Sc", "Sc", "Sc", "B", "B", "B", "B", "B", "B", "Sc", "Sc", "Sc", "B", "B", "B", "B", "B", "B", "Sc", "Sc", "Sc", "B", "B", "B", "B", "B", "B", "Sc", "Sc", "Sc", "B", "B", "B", "B", "B", "B", "Sc", "Sc", "Sc", "B", "B", "B", "B", "B", "B", "Sc", "Sc", "Sc", "Cu", "Cu", "Cu", "Cu", "Cu", "Cu", "Cu", "Cu", "Cu", "Cu", "Cu", "Cu", "Cu", "Cu", "Cu", "Cu", "Cu", "Cu", "Cu", "Cu", "Cu", "Cu", "Cu", "Cu", "Cu", "Cu", "Cu", "Cu", "Cu", "Cu", "Cu", "Cu", "Cu", "Cu", "Cu", "Cu", "Cu", "Cu", "Cu", "Cu"], "positions_angstrom": [[3.461, 13.224, 13.252], [1.914, 4.201, 13.298], [0.249, 8.734, 13.299], [1.275, 10.176, 13.341], [4.456, 1.25, 13.22], [2.868, 5.628, 13.258], [1.043, 12.624, 12.678], [4.234, 3.693, 12.622], [2.586, 8.117, 12.703], [2.287, 10.582, 11.911], [0.777, 1.697, 11.868], [3.902, 6.113, 11.916], [3.346, 12.078, 11.903], [1.824, 3.147, 11.86], [0.219, 7.605, 11.938], [4.674, 10.015, 11.233], [3.15, 1.119, 11.169], [1.567, 5.543, 11.203], [4.439, 12.406, 10.493], [2.886, 3.52, 10.477], [1.288, 7.963, 10.512], [2.331, 9.443, 10.512], [0.789, 0.556, 10.482], [3.929, 4.998, 10.484], [2.069, 11.85, 9.782], [0.52, 2.968, 9.75], [3.648, 7.409, 9.789], [3.379, 9.817, 9.064], [1.823, 0.932, 9.064], [0.244, 5.374, 9.064], [4.425, 11.298, 9.064], [2.868, 2.412, 9.064], [1.289, 6.855, 9.064], [1.04, 9.25, 8.363], [4.199, 0.364, 8.363], [2.619, 4.807, 8.363], [0.762, 11.668, 7.606], [3.921, 2.782, 7.606], [2.341, 7.225, 7.606], [1.804, 13.145, 7.607], [0.248, 4.26, 7.607], [3.383, 8.702, 7.607], [3.119, 11.11, 6.86], [1.563, 2.225, 6.86], [4.698, 6.668, 6.86], [4.503, 9.096, 6.289], [2.946, 0.211, 6.289], [1.367, 4.654, 6.289], [0.766, 10.481, 6.289], [3.925, 1.596, 6.289], [2.345, 6.038, 6.289], [0.547, 12.925, 5.5], [3.706, 4.04, 5.5], [2.126, 8.483, 5.5], [5.556, 16.858, 15.036], [5.248, 14.132, 15.05], [5.728, 11.449, 15.051], [5.98, 8.85, 15.084], [5.354, 19.484, 13.721], [7.896, 17.129, 15.055], [7.004, 15.145, 13.63], [8.214, 10.971, 13.742], [8.345, 8.858, 15.053], [7.861, 19.709, 15.095], [6.805, 18.278, 16.879], [6.81, 15.484, 16.693], [6.818, 12.947, 16.739], [6.989, 10.29, 16.804], [6.939, 7.617, 16.898], [4.469, 18.288, 16.782], [4.433, 15.616, 16.827], [4.452, 12.784, 16.833], [4.604, 10.222, 16.856], [4.601, 7.517, 16.809], [5.688, 16.911, 18.61], [5.693, 14.245, 18.61], [5.697, 11.58, 18.61], [5.702, 8.914, 18.61], [5.683, 19.576, 18.61], [8.046, 16.911, 18.61], [8.05, 14.245, 18.61], [8.055, 11.58, 18.61], [8.059, 8.914, 18.61], [8.041, 19.576, 18.61], [6.864, 18.243, 20.39], [6.869, 15.578, 20.39], [6.874, 12.912, 20.39], [6.878, 10.247, 20.39], [6.883, 7.581, 20.39], [4.507, 18.243, 20.39], [4.512, 15.578, 20.39], [4.516, 12.912, 20.39], [4.521, 10.247, 20.39], [4.526, 7.581, 20.39]]}, "notes_on_the_results": {"warnings": ["The first layer's atoms have moved sideways against one another by 0.5 Å in rms, so that layer has turned or rearranged under the rest of the film, and the results are for that structure. In PET-MAD this placing takes 3.18 J/m² to part, against a median of 3.13 for all 16.", "The first layer has been pulled out of shape. For 2 of its 10 Cu, the nearest atom of the film's other layers is 3.37 to 3.40 Å away, against 2.52 Å as it was laid. Parting the film just behind that layer wasn't calculated.", "The ceramic's top, from which the height is taken, is at its highest B, and 0.25 Å above the bare face's. Of the atoms in its outer 1 Å, 6 of 6 B have risen by 0.13 to 0.25 Å and 1 of 3 Sc has sunk by 0.14 Å. The rest have kept their heights within 0.1 Å.", "In every placing that PET-MAD tried, some atom left its layer, so this interface is not abrupt."]}, "run_times": ["search of a film's placings with PET-MAD (94 atoms): 89 s on 16 vCPUs (AMD EPYC).", "r²SCAN+rVV10 relaxation of a slab, 5 runs (40 to 94 atoms): 38 to 1,280 s each on 16 vCPUs (Intel Xeon)."]}